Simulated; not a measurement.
{"formula": "Zr3Mn2", "space_group": "C2/c", "property": "Bader charges", "method": {"name": "r²SCAN, with Bader's analysis of the density", "program": "our DFT code", "known_error": "In our tests on over 100 crystals, our DFT code's and VASP's mean charges of an element differed by 0.01 e in the median, and by about 0.3 e at most, in perchlorates, where our DFT code's match a calculation with all the electrons."}, "notes": ["Sites are numbered by element in the order of the structure's list, and are given only where an element's atoms differ by 0.05 e or more.", "A Bader charge is not an oxidation state: in a salt it's usually smaller, and in an alloy it also counts how the atoms share the space.", "Our own script averages the atoms' charges, and gives any maximum of the density on a bond between two like atoms of a non-metal or metalloid to those atoms.", "Electrons between the atoms, as in an electride, count as an atom's unless the density has a maximum there.", "The remaining notes are on the crystal's structure and ground state.", "r²SCAN can give a metal moments that are too large, or that the real one lacks, and can choose the wrong order.", "r²SCAN's large moments on Mn made several metals' volumes over 5% too large in our tests."], "values": {"mean_charges_e": {"Zr": 0.77, "Mn": -1.15}, "charges_of_unlike_sites_e": {"Zr1": 0.8, "Zr2": 0.75}, "mean_basin_volumes_Å3": {"Zr": 18.9, "Mn": 21.4}}, "structure": {"cell": {"a": 7.62, "b": 7.567, "c": 7.578, "beta": 114.47}, "sites": [["Zr", "4e", 0, 0.1827, 0.25], ["Zr", "8f", 0.1799, 0.4453, 0.9618], ["Mn", "8f", 0.1006, 0.179, 0.6488]], "relaxed_in": "r²SCAN", "starting_structure": "a calculated one from the Open Quantum Materials Database"}, "ground_state": {"method": "r²SCAN", "program": "our DFT code", "energy_above_hull_meV_per_atom": 103, "magnetic_order": "ferromagnetic"}, "run_times": {"this_property": ["Our DFT code, r²SCAN single point with Bader charges (10 atoms, 484 k-points, spin-polarised): 31 s on 16 vCPUs (AMD EPYC)."]}}